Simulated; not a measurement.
{"formula": "SrRuRhSi2", "space_group": "I-4m2", "property": "relaxed structure and formation energy", "method": {"name": "r²SCAN", "program": "dft", "known_error": "On alloys and other crystals with few anions or none in our tests, it missed measured formation enthalpies by 0.05 eV per atom and volumes by 1.5% on average. Its competing phases and elements may have used any of our builds. Put on one zero, their energies agreed within 0.13 meV per atom in nine of ten, but about one magnetic run in fifty ended in another state."}, "notes": ["A learned potential took the relaxation's first steps, and DFT finished it. No distortion of lower symmetry was looked for, except any that an order of spins or orbitals brings, so the crystal may be unstable against one.", "The hull is built from a list of measured and predicted phases of these elements, in the same method. Most of those were relaxed by a learned potential and then loosely by DFT, which in a few left the potential's cell as it was.", "In our tests the cohesive energies of 22 transition metals missed by 0.4 eV per atom on average, and a compound carries its elements' errors in proportion.", "The states at the Fermi level are averaged over about 0.1 eV.", "The formation energy is relative to fcc Sr (ferromagnetic in r²SCAN, unlike the real metal; the moments lower that metal by about 8 meV per Sr atom), hcp Ru, fcc Rh and diamond Si.", "Our list of phases has no other structure of this formula, so none was compared."], "values": {"formation_energy_eV_per_atom": -0.879, "energy_above_hull_meV_per_atom": 0, "cohesive_energy_eV_per_atom": 5.45, "band_gap_eV": 0.0, "states_at_fermi_level_per_eV_per_atom": 0.4, "unenhanced_sommerfeld_coefficient_mJ_per_K2_per_mol_of_atoms": 0.94, "density_g_per_cm3": 6.37, "volume_Å3_per_atom": 18.14, "magnetic_order": "none", "dimensions_of_bonding": 3, "is_polar": false, "nearest_neighbours_Å": {"Rh–Si": 2.37, "Ru–Si": 2.37, "Sr–Si": 3.3}, "neighbours": {"Sr": "8 Si at 3.30 Å, 4 Ru at 3.33 Å and 4 Rh at 3.33 Å [2 more Si at 3.71 Å]", "Ru": "4 Si at 2.37 Å, 4 Rh at 2.96 Å and 4 Sr at 3.33 Å", "Rh": "4 Si at 2.37 Å, 4 Ru at 2.96 Å and 4 Sr at 3.33 Å", "Si": "2 Ru at 2.37 Å, 2 Rh at 2.37 Å, 1 Si at 2.96 Å and 4 Sr at 3.30 Å [1 more Sr at 3.71 Å]"}, "lowest_mixture_of_other_formulas": [{"formula": "Sr2RuRh3Si4", "space_group": "P-4m2", "share_of_atoms": 0.5, "formation_energy_eV_per_atom": -0.931, "structure_is_by_analogy": true}, {"formula": "Sr2Ru3RhSi4", "space_group": "C2", "share_of_atoms": 0.5, "formation_energy_eV_per_atom": -0.823, "structure_is_from": "our own calculations"}], "energy_above_that_mixture_meV_per_atom": -2}, "structure": {"cell": {"a": 4.18, "c": 10.384}, "sites": [["Sr", "2a", 0, 0, 0], ["Ru", "2c", 0, 0.5, 0.25], ["Rh", "2d", 0, 0.5, 0.75], ["Si", "4e", 0, 0, 0.3575]], "relaxed_in": "r²SCAN", "before_relaxation": {"source": "a calculated one from the Alexandria database", "space_group": "I-4m2", "cell": {"a": 4.202, "c": 10.339}, "sites": [["Sr", "2a", 0, 0, 0], ["Ru", "2c", 0, 0.5, 0.25], ["Rh", "2d", 0, 0.5, 0.75], ["Si", "4e", 0, 0, 0.3611]]}}, "notes_on_the_results": {"notes": ["The relaxed crystal is itself among the listed phases, one from Alexandria.", "No lower state came from starting with parallel or opposed spins."]}, "run_times": {"relaxation_and_ground_state": ["The learned potential PET-MAD, first guess at the structure, which DFT may not use (5 atoms): 14 s on 4 vCPUs (AMD EPYC).", "r²SCAN single point, 10 runs: from 6 s (5 atoms, 400 k-points, light settings) to 22 s (10 atoms, 200 k-points, spin-polarised, light settings) on 4 vCPUs (AMD EPYC), summing to 1.7 min.", "r²SCAN single point (10 atoms, 288 k-points, spin-polarised, light settings): 14 s on 16 vCPUs (AMD EPYC).", "r²SCAN relaxation (5 atoms, 400 k-points, 5 steps): 9 s on 4 vCPUs (AMD EPYC).", "r²SCAN single point with band energies (5 atoms, 512 k-points, bands at 210 k-points): 17 s on 4 vCPUs (AMD EPYC).", "Together these used 13 vCPU-minutes."]}}